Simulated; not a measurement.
{"formula": "TiCrRuGa", "space_group": "F-43m", "property": "orbital make-up of the electronic states", "method": {"name": "r²SCAN, with Löwdin's projections of the states", "program": "our DFT code", "known_error": "In our tests on 61 crystals, our DFT code and VASP agreed within 0.05 eV on a centre and 1 point on a share nine times in ten, but another choice of orbitals often changes a share by 10 to 60% of itself, and typically moves a centre by 0.1 eV, or by 0.3 for an early metal's d and 0.7 for a metal's p."}, "notes": ["Our DFT code projects the states on free atoms' orbitals, made orthogonal by Löwdin's method, and our own script averages over energy, so counts and shares are approximate.", "A shell's centre is the mean energy of the middle 80% of its filled states, over all its element's atoms, and its marks are the means around their 10% and 90% points. Its count includes its share of the bonds, so a formally empty shell has one too.", "Energies are from the Fermi level, and states are counted down to −12 eV, or −17 for Ti 3d, Cr 3d, Ga 4s and Ga 4p. A shell may have gaps between its marks, so its centre is a mean and needn't be a level. Weight in a distant band can pull a mark far out, and the centre too.", "Densities of states are of both spins, and are converged to about 5%, except beside narrow peaks and in dips. Those at the Fermi level are averaged over about 0.1 eV, so beside a steep edge they take in its tail.", "The rest of the states lies in shells that aren't named, such as most elements' outer s, or in no orbital, as between the atoms. Most metals' empty p shells aren't projected on, so their neighbours' counts and shares take in part of that weight.", "The remaining notes are on the crystal's structure and ground state.", "r²SCAN can give a metal moments that are too large, or that the real one lacks, and can choose the wrong order."], "values": {"filled_shells": {"Ti 3d": {"electrons_per_atom": 2.9, "centre_eV": -2.44, "lower_mark_eV": -4.9, "upper_mark_eV": -1.1}, "Cr 3d": {"electrons_per_atom": 5.0, "centre_eV": -2.7, "lower_mark_eV": -4.5, "upper_mark_eV": -1.4}, "Ru 4d": {"electrons_per_atom": 7.4, "centre_eV": -2.85, "lower_mark_eV": -4.7, "upper_mark_eV": -1.5}, "Ga 4s": {"electrons_per_atom": 1.1, "centre_eV": -7.76, "lower_mark_eV": -9.0, "upper_mark_eV": -3.1}, "Ga 4p": {"electrons_per_atom": 2.5, "centre_eV": -3.63, "lower_mark_eV": -5.5, "upper_mark_eV": -1.3}}, "states_at_the_fermi_level_per_eV_per_atom": 0.04, "mean_states_per_eV_per_atom_in_ranges_from_the_fermi_level": {"−1.5 to 0 eV": 0.49, "−0.3 to 0 eV": 0.019, "0 to 0.3 eV": 0.29, "0 to 1.5 eV": 0.9}, "shares_at_the_fermi_level_percent": {"Ti 3d": 47, "Cr 3d": 35, "Ru 4d": 6, "Ga 4p": 3, "Ga 4s": 2, "the rest": 7}, "states_at_the_fermi_level_per_eV_per_atom_of_its_element": {"Ti 3d": 0.075, "Cr 3d": 0.057, "Ru 4d": 0.01, "Ga 4s": 0.003, "Ga 4p": 0.005}}, "structure": {"cell": {"a": 6.089}, "sites": [["Ti", "4a", 0, 0, 0], ["Cr", "4c", 0.25, 0.25, 0.25], ["Ru", "4d", 0.75, 0.75, 0.75], ["Ga", "4b", 0.5, 0.5, 0.5]], "relaxed_in": "r²SCAN", "starting_structure": "a calculated one from the Open Quantum Materials Database"}, "ground_state": {"method": "r²SCAN", "program": "our DFT code", "energy_above_hull_meV_per_atom": 0, "magnetic_order": "ferromagnetic"}, "notes_on_the_results": {"notes": ["Within 1.5 eV of the Fermi level the density of states, per eV and atom and averaged over about 0.1 eV, is highest (1.55) at −1.35 eV. Within 1.5 eV of the Fermi level it is lowest (0.017) at −0.15 eV."]}, "run_times": {"this_property": ["Our DFT code, r²SCAN single point with density of states (4 atoms, 10×10×10 k-mesh, 19×19×19 k-mesh for the density of states, spin-polarised): 73 s on 4 vCPUs (Intel Xeon)."]}}